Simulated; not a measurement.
{"subject": "Diffusion of one Sb adatom on Mo(100)", "series": ["Adatoms on Mo(100), in which the adatom changes", "Sb adatoms on metals' bcc (100) faces, in which the substrate's metal changes"], "substrate": "The cell has Mo₉₆ and one adatom, in 12.52 × 12.52 Å at 90°, and is 23.3 Å high. It was cut from the bcc crystal (a = 3.130 Å in PBEsol), and its lowest 32 atoms are held. The clean slab was relaxed in each semilocal method, also from one random shake, which found nothing lower by over 0.02 eV. No other reconstruction was tried, whatever the real face does.", "method": {"PBEsol": "Plane-wave PAW in the DFT code, with a cutoff of 420 eV (the middle of a smooth one), 3 × 3 k-points centred on Γ, Gaussian smearing of 0.15 eV extrapolated to zero, and a dipole correction. Sites and saddles were run without spin, unless a test of each found a lower magnetic state. Each site and saddle is converged to 0.03 eV/Å on DFT's own forces, and each saddle's DFT curvature along its path is negative or nearly zero, unless a doubt says otherwise. Forces had an SCF tolerance of 1e-6 eV an atom, which is looser than the default. Each energy had the default, and the program's search for lower electronic states. In a magnetic slab that search keeps the order of the slab's moments.", "r²SCAN+rVV10": "Converged in the same way at its own lattice constant (+0.4%), with a cutoff of 450 eV. Its points began at PBEsol's, and it had no search of its own for other sites or paths.", "RPBE": "Converged in the same way at its own lattice constant (+1.4%), with a cutoff of 420 eV. Its points began at PBEsol's, and it had no search of its own for other sites or paths.", "search": "The learned potential PET-MAD-S v1.6.0, corrected to this case's 82 PBEsol points, proposed the structures. From 9 unlike places it found 1 site and traced 2 paths between sites, and 4 exchanges with one surface atom, of which DFT followed the lowest if it came within about 0.6 eV of the hops. Every energy here is DFT's, but which sites a saddle joins, and the stability of each point in other directions, rest on that corrected potential.", "left_out": "The energies have no zero-point or thermal part, and no spin–orbit coupling. The cell is neutral, and the surface has no defects but those named."}, "known_errors": ["Against 87 measured barriers on flat faces, mostly of metals, r²SCAN+rVV10's median error is 26% (0.08 eV), more often too high than too low, which misses our mark of 20%. Between cases that share an adatom or a substrate and differ by over 0.1 eV, it has the right order in 169 of 186 pairs, with a mean error of 47% of the mean difference. The measurements have errors too, and those of different laboratories sometimes differ severalfold. On the 67 that all three have, the median errors are 25% in r²SCAN+rVV10, 26% in PBEsol and 19% in RPBE.", "Against 26 measured adsorption energies of metal atoms, nearly all on metals, r²SCAN+rVV10's median error is 26% (0.53 eV; always guessing the measured median gives 15%), and it binds too strongly in 21. That misses our mark of 10%.", "A harder search from other starts, begun on another potential, was made for 24 random cases of this sort. It changed none of 31 barriers by over 0.03 eV, and 2 more had a value in only one of the searches. Rearranged structures are only met by chance, and it met one over 0.1 eV below the usual search's lowest in 1 of those cases. In one its lowest site was 1.6 eV (20%) higher.", "In 15 random cases on flat metals, two more layers with a finer k-mesh and more vacuum changed barriers by a mean of 0.01 eV (2% of their mean size) and at most 0.03 eV, and adsorption energies by a mean of 0.04 eV (1% or less of their mean size) and at most 0.14 eV. In 1 case the larger cell gave no barrier. In one more the two cells' lowest sites were unlike structures, 2.8 eV apart.", "In 11 random cases on flat metals, a wider cell changed barriers by a mean of 0.01 eV (3% of their mean size) and at most 0.07 eV, and adsorption energies by a mean of 0.04 eV (1% of their mean size) and at most 0.11 eV. In one more the two cells' lowest sites were unlike structures, 1.1 eV apart."], "meanings": "An adsorption energy is from the clean slab and the free atom, and is negative where the atom binds. A barrier for hopping is the highest saddle on the lowest route that was found from the adatom's lowest site to a copy of it, less that site's energy. A structure counts as rearranged, and not as a site, if an atom of the slab has left its place, or if the adatom lies over 2 Å below where it would touch the slab from above (by covalent radii). In an exchange the adatom takes a surface atom's place, and that atom becomes the adatom. Its barrier also counts from the lowest site.", "doubts": ["Some of these results are doubtful; see the notes after them."], "energies_eV": {"barrier for hopping, in the easiest direction": {"PBEsol": 1.313, "r²SCAN+rVV10": 1.212, "RPBE": 1.08}, "barrier for exchange with a surface atom": {"PBEsol": 1.714, "r²SCAN+rVV10": 1.776, "RPBE": 1.546}, "adsorption energy": {"PBEsol": -5.72, "r²SCAN+rVV10": -5.484, "RPBE": -4.66}, "energy after an exchange, from the adatom's lowest site": {"PBEsol": 1.102}}, "agreement_between_methods": ["The barrier for hopping spans 0.233 eV among these 3 methods, or 19% of their mean size.", "The adsorption energy spans 1.060 eV among these 3 methods, or 20% of their mean size.", "Of the easiest hop and exchange, the easiest hop is lower in PBEsol, r²SCAN+rVV10 and RPBE.", "They agree on the sign of each energy that more than one of them gives."], "rates_per_second": {"about": "At 25, 100, 250 and 400 °C, for crossing one copy of that saddle from the site that its barrier counts from, by transition-state theory with no tunnelling or recrossing. Every method takes PBEsol's prefactors, which treat the adatom alone, on a held slab, as a quantum harmonic oscillator. The prefactors haven't been checked against measurements, and an error of 0.1 eV in a barrier changes a rate 49-fold at 25 °C and 5.6-fold at 400 °C.", "hopping, in the easiest direction": {"prefactor": "3.8e12, 3.8e12, 3.8e12, 3.8e12 (from vibrations of 3.5, 3.5 and 4.1 THz at the site, and 3.1 and 4.4 THz across the saddle)", "PBEsol": "2.5e-10, 7.0e-6, 8.5e-1, 5.6e2", "r²SCAN+rVV10": "1.2e-8, 1.6e-4, 8.0e0, 3.2e3", "RPBE": "2.1e-6, 9.9e-3, 1.5e2, 3.1e4", "fastest_over_slowest": "8.7e3, 1.4e3, 1.8e2, 56"}, "exchange with a surface atom": {"prefactor": "3.8e12, 3.8e12, 3.8e12, 3.8e12 (assumed to be that for hopping in the easiest direction, so these rates may be tenfold off or more)", "PBEsol": "4.1e-17, 2.7e-11, 1.2e-4, 5.6e-1", "r²SCAN+rVV10": "3.7e-18, 3.9e-12, 3.0e-5, 1.9e-1", "RPBE": "2.8e-14, 5.0e-9, 4.9e-3, 1.0e1", "fastest_over_slowest": "7.7e3, 1.3e3, 1.6e2, 53"}}, "routes_in_PBEsol": {"barrier for hopping, in the easiest direction": "Routes of this height span the whole plane. On the corrected potential one of them has 2 moves, of 3.2 and 3.2 Å, and advances by (-3.1, 3.1) Å.", "barrier for exchange with a surface atom": "On the corrected potential the Mo atom that is pushed out ends 3.3 Å from where the adatom was."}, "sites_and_saddles_in_PBEsol": {"lowest site": {"place": "a fourfold hollow", "nearest_neighbours_A": "1 Mo at 2.76, 2 Mo at 2.78, 1 Mo at 2.80, 1 Mo at 2.99", "height_over_the_clean_slab's_outermost_atom_A": 1.61, "most_displaced_atom_of_the_slab": "Mo, by 0.22 Å", "adatom's_Bader_charge_e": -0.5, "adatom's_Hirshfeld_moment_muB": 0.0, "change_in_the_work_function_eV": -0.02, "atoms_around_the_adatom_A": "Sb 0.00 0.00 0.00; Mo 1.60 1.60 -1.58; Mo -1.70 1.53 -1.58; Mo 1.53 -1.70 -1.58; Mo -1.63 -1.63 -1.59; Mo -0.05 -0.05 -2.99"}, "saddle of the hop": {"energy_over_the_lowest_site_eV": 1.313, "place": "a bridge", "nearest_neighbours_A": "2 Mo at 2.66", "height_over_the_clean_slab's_outermost_atom_A": 2.09, "most_displaced_atom_of_the_slab": "Mo, by 0.31 Å", "adatom's_Bader_charge_e": -0.38, "adatom's_Hirshfeld_moment_muB": 0.0, "change_in_the_work_function_eV": 0.15, "adatom's_rough_share_of_the_motion_along_the_path": 0.94, "atoms_around_the_adatom_A": "Sb 0.00 0.00 0.00; Mo -1.68 0.08 -2.07; Mo 1.68 -0.09 -2.07; Mo 1.41 -2.89 -2.06; Mo -1.41 2.89 -2.06; Mo 0.02 1.55 -3.54; Mo -0.02 -1.55 -3.54; Mo -1.43 -3.25 -2.08; Mo 1.43 3.26 -2.08"}, "saddle of the exchange": {"energy_over_the_lowest_site_eV": 1.714, "nearest_neighbours_A": "1 Mo at 2.74, 1 Mo at 2.77, 1 Mo at 2.84, 1 Mo at 2.90, 1 Mo at 2.97", "height_over_the_clean_slab's_outermost_atom_A": 1.56, "most_displaced_atom_of_the_slab": "Mo, by 2.49 Å, with its neighbours 3 Mo at 2.50, 1 Mo at 2.60 Å", "adatom's_Bader_charge_e": -0.47, "adatom's_Hirshfeld_moment_muB": 0.0, "change_in_the_work_function_eV": 0.04, "adatom's_rough_share_of_the_motion_along_the_path": 0.01, "atoms_around_the_adatom_A": "Sb 0.00 0.00 0.00; Mo -1.77 -1.38 -1.57; Mo 1.42 1.83 -1.51; Mo -1.57 1.81 -1.53; Mo 2.86 0.06 -0.50; Mo -0.17 0.19 -2.96; Mo -0.19 -2.94 -2.97"}, "end of the exchange": {"energy_over_the_lowest_site_eV": 1.102, "nearest_neighbours_A": "1 Mo at 2.80, 1 Mo at 2.90, 2 Mo at 2.95, 1 Mo at 3.04, 2 Mo at 3.05, 2 Mo at 3.20", "height_over_the_clean_slab's_outermost_atom_A": 0.54, "most_displaced_atom_of_the_slab": "Mo, by 3.10 Å, with its neighbours 1 Mo at 2.36, 2 Mo at 2.51 Å", "place": "in the place of the atom that it pushed out", "adatom's_Bader_charge_e": -0.3, "adatom's_Hirshfeld_moment_muB": 0.0, "change_in_the_work_function_eV": -0.19, "atoms_around_the_adatom_A": "Sb 0.00 0.00 0.00; Mo 1.88 1.88 0.88; Mo -1.51 -1.51 -1.97; Mo 1.64 -1.51 -1.94; Mo -1.51 1.64 -1.94; Mo 1.62 1.62 -1.99; Mo -2.99 0.04 -0.58; Mo 0.04 -2.99 -0.58; Mo 3.16 0.22 -0.49; Mo 0.22 3.16 -0.49; Mo 0.06 0.06 -3.53"}}, "clean_surface": {"work_function_eV": {"PBEsol": 4.1, "r²SCAN+rVV10": 4.1, "RPBE": 3.81}, "top_layer's_d_band_centre_from_the_Fermi_level_eV": {"PBEsol": {"Mo": -0.02}}, "largest_Hirshfeld_moment_of_an_atom_muB": {"PBEsol": 0.0, "r²SCAN+rVV10": 0.69, "RPBE": 0.0}}, "free_atom": {"moment_muB": {"PBEsol": 3.0, "r²SCAN+rVV10": 3.0, "RPBE": 3.0}}, "notes_on_the_results": {"doubts": ["At the saddle of the exchange an atom far from the adatom has moved by 0.5 Å, so its energy probably depends on the cell's size.", "The clean slab is magnetic in r²SCAN+rVV10 (up to 0.69 μB on an atom), but not in PBEsol and RPBE. That magnetism may be an error of the functional, which its values then carry."]}, "run_times": ["r²SCAN+rVV10 relaxation of a bulk metal in the DFT code (1 atoms): 9 s on 8 vCPUs (AMD EPYC).", "r²SCAN+rVV10 relaxation of a clean slab (96 atoms): 3,451 s on 16 vCPUs (AMD EPYC).", "PBEsol relaxation of a bulk metal in the DFT code (1 atoms): 7 s on 8 vCPUs (AMD EPYC).", "PBEsol relaxation of a clean slab, 2 runs (96 atoms): 278 to 531 s each on 16 vCPUs (AMD EPYC).", "search for sites and paths on the learned potential PET-MAD-S v1.6.0 (97 atoms): 485 s on 8 vCPUs (AMD EPYC).", "PBEsol single points that steer the search in the DFT code, 7 runs (97 atoms): 10 to 22 s each on one H100.", "search for sites and paths on the learned potential PET-MAD-S v1.6.0, corrected to the DFT points so far, 5 runs (97 atoms): 357 to 726 s each on 8 vCPUs (AMD EPYC, Intel Xeon).", "PBEsol points that settle a minimum, and its search for lower states, in the DFT code, 3 runs (97 atoms): 43 to 58 s each on one H100.", "PBEsol points that settle a saddle, and its search for lower states, in the DFT code, 9 runs (97 atoms): 56 to 96 s each on one H100.", "PBEsol single point of a clean slab, with the search for lower states, in the DFT code (96 atoms): 424 s on 16 vCPUs (AMD EPYC).", "PBEsol states of a free atom in the DFT code (1 atoms): 12 s on 8 vCPUs (AMD EPYC).", "PBEsol single points for the adatom's vibrations in the DFT code, 3 runs (97 atoms): 24 to 40 s each on one H100.", "r²SCAN+rVV10 single point of a clean slab, with the search for lower states, in the DFT code (96 atoms): 1,305 s on 16 vCPUs (AMD EPYC).", "r²SCAN+rVV10 states of a free atom in the DFT code (1 atoms): 40 s on 8 vCPUs (AMD EPYC).", "r²SCAN+rVV10 points that settle a minimum, and its search for lower states, in the DFT code (97 atoms): 102 s on one H100.", "r²SCAN+rVV10 points that settle a saddle, and its search for lower states, in the DFT code, 4 runs (97 atoms): 89 to 142 s each on one H100.", "RPBE relaxation of a bulk metal in the DFT code (1 atoms): 7 s on 8 vCPUs (AMD EPYC).", "RPBE relaxation of a clean slab, 2 runs (96 atoms): 254 to 824 s each on 16 vCPUs (AMD EPYC).", "RPBE single point of a clean slab, with the search for lower states, in the DFT code (96 atoms): 613 s on 16 vCPUs (AMD EPYC).", "RPBE states of a free atom in the DFT code (1 atoms): 14 s on 8 vCPUs (AMD EPYC).", "RPBE points that settle a minimum, and its search for lower states, in the DFT code (97 atoms): 82 s on one H100.", "RPBE points that settle a saddle, and its search for lower states, in the DFT code, 4 runs (97 atoms): 61 to 100 s each on one H100."]}